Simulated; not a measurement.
{"formula": "ZnGeP2", "space_group": "P-4m2", "property": "large polarons", "method": {"name": "r²SCAN, by Fröhlich's model and Feynman's solution of it, from the band masses, the Born charges and the vibrations at Γ", "program": "dft", "known_error": "In our tests on six simple semiconductors and halides, the electrons' coupling lay within 20% of the value that follows from measurements in five (listed by Devreese, arXiv:cond-mat/0004497) and was half of it in CuCl (whose measured phonon we took from memory), and holes, edges of d or f bands and compounds of Pb, Bi or Po weren't tested."}, "notes": ["Masses are in electron masses, at the polar phonons' energy from each band edge, and α is the Fröhlich coupling. The model leaves out short-range forces, which can trap a carrier whatever its α."], "caution": "Some of these results are doubtful; see the notes after them.", "values": {"electron_frohlich_coupling": 0.085, "electron_polaron_binding_meV": 3.9, "electron_polaron_mass_m_e": 0.18, "hole_frohlich_coupling": 0.118, "hole_polaron_binding_meV": 5.4, "hole_polaron_mass_m_e": 0.33, "mean_longitudinal_polar_phonon_meV": 46}, "structure": {"cell": {"a": 3.806, "c": 5.483}, "sites": [["Zn", "1a", 0, 0, 0], ["Ge", "1c", 0.5, 0.5, 0.5], ["P", "2g", 0, 0.5, 0.247]], "relaxed_in": "r²SCAN", "starting_structure": "a calculated one from the Materials Project"}, "ground_state": {"method": "r²SCAN", "program": "dft", "energy_above_hull_meV_per_atom": 28, "magnetic_order": "none"}, "notes_on_the_results": {"notes": ["ε∞ is 11.07 and ε₀ is 12.7, and 1/ε∞ − 1/ε₀, as a mean over directions, is 0.0116. The longitudinal polar modes that screen most lie at about 47 meV.", "Electrons, at R: the conductivity mass is 0.18, and α uses ⟨√m⟩² = 0.18. Summed over the polar modes, α is 0.09, and with a mean phonon of 46 meV the length √(ħ/2mω) is 21.4 Å. The polaron is bound by 3.9 meV, and its mass is 0.18.", "Holes, at Γ: the conductivity mass is 0.32, and α uses ⟨√m⟩² = 0.34, over 2 bands. Summed over the polar modes, α is 0.12, and with a mean phonon of 46 meV the length √(ħ/2mω) is 15.6 Å. The polaron is bound by 5.4 meV, and its mass is 0.33. With the band's anisotropy, the coupling is taken to add to the polaron's mass as α = 0.13 would in a round band. By direction and band, the masses run from about 0.087 to 1.9 or more, so one mass stands for them only roughly.", "With so narrow a calculated gap, ε∞ and a light band's mass can be far off, and the polarons' values with them.", "The remaining notes are on the crystal's structure and ground state.", "The crystal lies 28 meV per atom above another structure of this formula, a measured one (COD 2310649) in space group I-42d.", "In r²SCAN, a gap as narrow as this crystal's is often half the real one, or less."]}, "run_times": {"this_property": ["r²SCAN DFPT Γ-point phonons, permittivity and Born charges with their ground state (4 atoms, 490 k-points, further k-points of its own for the field's response): 25 s on 16 vCPUs (AMD EPYC).", "r²SCAN single point with band energies, 2 runs (4 atoms, 256 k-points): 8 s (bands at 49 k-points) and 9 s (bands at 56 k-points) on 4 vCPUs (AMD EPYC).", "Together these used 7.8 vCPU-minutes."]}}